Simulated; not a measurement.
{"formula": "Pd0.25Rh0.75Si", "space_group": "Pnma", "property": "random alloy", "of": {"alloy": "Pd1-xRhxSi", "x": 0.75}, "method": {"name": "r²SCAN on a special quasirandom cell of 64 atoms, at 0 K and without the entropy of mixing", "program": "The DFT code, and icet 4.0 for the arrangement", "known_error": "We have no test on such alloys, and in our tests on eight alloys of two metals, the mixing energy missed the measured or fitted one by 17 meV per atom on average, and by 48 in Cu–Au."}, "notes": ["Neither end member was found to have moments, and the cell was calculated without spin.", "The formation energy is relative to fcc Rh, fcc Pd (ferromagnetic in r²SCAN, unlike the real metal; the moments lower that metal by about 10 meV per Pd atom) and diamond Si."], "values": {"mixing_energy_meV_per_atom": -22.1, "interaction_parameter_eV_per_shared_site": -0.236, "formation_energy_eV_per_atom": -0.784, "density_g_per_cm3": 7.81, "volume_Å3_per_atom": 14.01, "volume_above_vegards_law_percent": 0.5}, "structure": {"cell": {"a": 5.489, "b": 3.269, "c": 6.247}, "sites": [[{"Pd": 0.25, "Rh": 0.75}, "4c", 0.0011, 0.25, 0.2006], ["Si", "4c", 0.1812, 0.25, 0.5655]], "relaxed_in": "r²SCAN", "starting_structure": "one between the relaxed PdSi and RhSi, both begun in the structure of PdSi, which is a measured one from the Crystallography Open Database"}, "ground_state": {"method": "r²SCAN", "program": "dft", "energy_above_hull_meV_per_atom": 0}, "notes_on_the_results": {"notes": ["Among measured and predicted phases the hull is of RhSi (Pnma) and RhPdSi2 (Pmc2_1), and lies 15 meV per atom below the end members in this structure, from which the mixing energy is taken. The alloy lies below that hull.", "The mixing energy takes the end members on their usual meshes, and would be −22.5 meV per atom with them on the cell's own k-points. In our tests on small cells of metals, the k-points left errors of up to 4 meV per atom in the mixing energy.", "The structure is the supercell's average, in PdSi's symmetry, and the atoms lie up to 0.09 Å from its sites. A learned potential took the relaxation's first steps, and DFT finished it."]}, "run_times": {"this_property": ["r²SCAN single point, 5 runs (8 atoms): from 6 s (280 k-points, light settings) to 14 s (90 k-points, spin-polarised) on 4 vCPUs, summing to 52 s.", "r²SCAN relaxation (8 atoms, 320 k-points, 6 steps): 20 s on 4 vCPUs (Intel Xeon Platinum 8488C).", "r²SCAN single point with band energies (8 atoms, 400 k-points, bands at 315 k-points): 14 s on 4 vCPUs (Intel Xeon 6975P-C).", "The learned potential PET-MAD, first guess at the structure, which DFT may not use (8 atoms): 11 s on 4 vCPUs (AMD EPYC).", "r²SCAN single point, 8 runs (8 atoms): from 7 s (320 k-points, light settings) to 29 s (1,000 k-points) on 4 vCPUs (AMD EPYC), summing to 1.9 min.", "r²SCAN single point (64 atoms, 5×5×5 k-mesh): 3.2 min on 16 vCPUs (AMD EPYC).", "r²SCAN relaxation, 2 runs (6 steps): 6 s (8 atoms, 360 k-points) and 3.6 min (64 atoms, 4×4×4 k-mesh) on 16 vCPUs (AMD EPYC).", "r²SCAN relaxation, 2 runs (8 atoms): 8 s (144 k-points, 2 steps) and 15 s (128 k-points, 7 steps) on 4 vCPUs (AMD EPYC).", "r²SCAN single point with band energies, 2 runs (8 atoms, 396 k-points): 8 s (bands at 345 k-points) and 13 s (bands at 1,081 k-points) on 16 vCPUs (AMD EPYC).", "r²SCAN single point with band energies, 2 runs (8 atoms, 396 k-points): 16 s (bands at 76 k-points) and 16 s (bands at 35 k-points) on 4 vCPUs (AMD EPYC).", "The learned potential PET-MAD, relaxations of the shaken end members, with the choice of their supercell (64 atoms): 23 s on 4 vCPUs (Intel Xeon).", "icet and the learned potential PET-MAD, search for a special quasirandom structure, and its relaxation to start DFT from (64 atoms): 39 s on 4 vCPUs (Intel Xeon).", "Together these used 2.3 vCPU-hours.", "Its runs, timed or not, include those on its pure end members."]}}